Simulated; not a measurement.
{"formula": "MoSi2", "space_group": "I4/mmm", "property": "relaxed structure and ground state", "method": {"name": "HSEsol", "program": "dft", "in_general": "The crystal is relaxed with density functional theory in a plane-wave PAW code, using HSEsol, a hybrid of PBEsol with a quarter of exact exchange at short range, with spin. DFT starts from a learned potential's guess (PET-MAD or PET-OMat) where that lies near the starting structure, and from the starting structure too where the guess goes far. A few collinear magnetic orders are tried wherever a moment survives, and the relaxation keeps the starting symmetry unless such an order lowers it. All this is at 0 K, for perfectly ordered crystals, without zero-point energy, spin–orbit coupling, a Hubbard U or long-range dispersion forces. Here r²SCAN relaxes each crystal first and searches its magnetic orders. HSEsol then relaxes it again on a coarser k-mesh, and its energy is corrected to the usual mesh by the change that r²SCAN shows between the two. In HSE06, where we tested it, that leaves an error of about 2 meV per atom in an insulator, and up to 20 in a metal. Where both functionals give a crystal no moments and a gap of over 0.15 eV, and r²SCAN shows that the coarser mesh displaces its structure, that is corrected in the same way.", "caveats": ["HSEsol keeps HSE06's screening length, which HSE06's authors chose partly by its agreement with 13 solids' measured band gaps."]}, "notes": ["HSEsol began from r²SCAN's result, and ran on a coarser k-mesh. Its energy is corrected to the usual mesh by the change that r²SCAN shows between the two, which in a metal leaves it uncertain by 5 to 20 meV per atom."], "structure": {"cell": {"a": 3.175, "c": 7.768}, "sites": [["Mo", "2a", 0, 0, 0], ["Si", "4e", 0, 0, 0.336]], "relaxed_in": "HSEsol", "starting_structure": "a measured one from the Crystallography Open Database", "before_relaxation": {"space_group": "I4/mmm", "cell": {"a": 3.2, "c": 7.861}, "sites": [["Mo", "2a", 0, 0, 0], ["Si", "4e", 0, 0, 0.333]]}}, "values": {"volume_Å3_per_atom": 13.05, "density_g_per_cm3": 6.45, "formation_energy_eV_per_atom": -0.615, "band_gap_eV": 0.0, "magnetic_order": "none"}, "measured": ["Measured at an unlisted temperature: a = 3.200 Å and c = 7.861 Å (Zeitschrift für Physikalische Chemie (Leipzig) 128, 39, 1927; COD 1010282). Cells that old were often given in kX units, and so may be 0.2% too short. The relaxed volume is 2.7% smaller. In the measured cell, the relaxed fractional coordinates put every atom within 0.03 Å of its measured place."], "notes_on_the_results": {"notes": ["Relaxed MoSi₂: space group I4/mmm, 3 atoms in the primitive cell, 13.05 Å³ per atom, 6.45 g/cm³", "Neighbours: Mo has 10 Si (8 at 2.58 and 2 at 2.61 Å) and 4 Mo at 3.17 Å. Si has 5 Si (1 at 2.55 and 4 at 2.61 Å) and 5 Mo (4 at 2.58 and 1 at 2.61 Å).", "Formation energy: −0.615 eV per atom, from bcc Mo (space group Im-3m) and Si (space group Fd-3m).", "Magnetism: no moments. No lower state with moments came from a search in r²SCAN, or from a start with high spins in HSEsol.", "r²SCAN had relaxed the crystal to 13.36 Å³ per atom.", "Band gap (HSEsol): none, so it is a metal."]}, "run_times": {"this_calculation": ["r²SCAN single point, 6 runs (3 atoms): from 3 s (864 k-points, spin-polarised, light settings) to 11 s (5,400 k-points) on 4 vCPUs, summing to 36 s.", "r²SCAN relaxation (3 atoms, 972 k-points, 6 steps): 5 s on 4 vCPUs (AMD EPYC 9R45).", "r²SCAN relaxation (3 atoms, 5,400 k-points, 6 steps): 6 s on 16 vCPUs (Intel Xeon).", "HSEsol single point, 3 runs (3 atoms, 512 k-points): from 4.0 min to 9.5 min (spin-polarised) on 16 vCPUs (AMD EPYC), summing to 22 min.", "HSEsol relaxation (3 atoms, 512 k-points, 5 steps): 12 min on 16 vCPUs (Intel Xeon).", "Together these used 9.1 vCPU-hours."]}}